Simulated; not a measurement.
{"formula": "C6H4HgN4S2", "space_group": "C2/c", "property": "band gap", "method": {"name": "HSE06, without phonons or spin–orbit coupling, but for the values that name the coupling", "program": "dft", "known_error": "In our tests on 150 semiconductors to which it gave 1 to 4 eV, HSE06 missed the measured gap by 0.3 eV on average, and was up to about 1 eV too narrow in ionic ones."}, "notes": ["HSE06's band edges were sought on its k-mesh, at points where the ground state's bands lie at or near their edges, and where its own levels pointed to a narrower gap. So a place that symmetry doesn't fix is usually taken from those bands, and is only rough.", "The change that spin–orbit coupling makes to the gap is from HSE06 made self-consistent with it.", "Coordinates of k are in the reciprocal axes of the conventional cell."], "values": {"band_gap_eV": 3.49, "gap_type": "direct", "valence_top_at": "near k = (0.47, 0, −0.23)", "conduction_bottom_at": "near k = (0.47, 0, −0.23)", "least_direct_gap_eV": 3.49, "band_gap_with_spin_orbit_eV": 3.46, "least_direct_gap_with_spin_orbit_eV": 3.46}, "structure": {"cell": {"a": 11.881, "b": 7.935, "c": 10.91, "beta": 118.9}, "sites": [["Hg", "4e", 0, 0.1043, 0.25], ["C", "8f", 0.0575, 0.4922, 0.8694], ["C", "8f", 0.0588, 0.317, 0.8691], ["C", "8f", 0.1588, 0.0435, 0.6078], ["N", "4e", 0, 0.4215, 0.25], ["N", "4e", 0, 0.7701, 0.25], ["N", "8f", 0.1266, 0.1354, 0.5125], ["H", "8f", 0.1039, 0.4358, 0.4658], ["H", "8f", 0.1073, 0.2469, 0.9663], ["S", "8f", 0.2101, 0.0844, 0.2429]], "relaxed_in": "r²SCAN+rVV10", "starting_structure": "a measured one from the Crystallography Open Database"}, "ground_state": {"method": "r²SCAN+rVV10", "program": "dft", "energy_above_hull_meV_per_atom": 305, "band_gap_eV": 2.52, "band_gap_with_spin_orbit_eV": 2.49, "magnetic_order": "none"}, "run_times": {"this_property": ["HSE06 single point with band energies, 2 runs (34 atoms): 39 s (15 k-points, bands at 3 k-points) and 51 s (30 k-points, bands at 7 k-points) on 16 vCPUs (AMD EPYC).", "HSE06+SOC single point with band energies (34 atoms, 15 k-points, bands at 3 k-points): 2.6 min on 32 vCPUs (AMD EPYC).", "Together these used 1.8 vCPU-hours."]}}